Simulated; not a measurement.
{"formula": "K3Ta2MoO9", "space_group": "C2/m", "property": "relaxed structure and formation energy", "method": {"name": "r²SCAN+U (U = 2.7 eV on Mo)", "program": "dft", "known_error": "On oxides and halides with a U in our tests, it missed measured formation enthalpies by 0.03 eV per atom and volumes by 1% on average. Its competing phases and elements may have used any of our builds. Put on one zero, their energies agreed within 0.13 meV per atom in nine of ten, but about one magnetic run in fifty ended in another state."}, "notes": ["A learned potential took the relaxation's first steps, and DFT finished it. No distortion of lower symmetry was looked for, except any that an order of spins or orbitals brings, so the crystal may be unstable against one.", "The values with spin–orbit coupling rest on a further run, with no atom moved and the spins started along c. All the others leave it out.", "The hull is built from a list of measured and predicted phases of these elements, in the same method. Most of those were relaxed by a learned potential and then loosely by DFT, which in a few left the potential's cell as it was.", "The energies of the metals with a U, and of O₂, F₂ and Cl₂, each have a shift that is fitted to measured formation enthalpies.", "A label such as K1 counts that element's sites, in the structure's order.", "The formation energy is relative to bcc K, bcc Ta, Mo's fitted energy and O₂'s fitted energy.", "Our list of phases has no other structure of this formula, so none was compared.", "Its gap is called direct or indirect in the zone of the magnetic cell, which is twice as large as the crystal's primitive cell and folds its bands.", "The gap in r²SCAN+U may be too narrow, but a U on Mo or W can also open a gap in a crystal that is really a metal.", "r²SCAN+U can choose the wrong magnetic order, or give one to a crystal that really has none.", "A U can give moments to a compound with one d electron that really has none, as it does the metal SrVO₃, and VO₂, whose ions really pair.", "With a U, an order of the d orbitals can distort a crystal far more than it really does."], "caution": "Some of these results are doubtful; see the notes after them.", "values": {"formation_energy_eV_per_atom": -2.698, "energy_above_hull_meV_per_atom": 32, "band_gap_eV": 0.62, "gap_is_direct": true, "least_direct_gap_eV": 0.62, "density_g_per_cm3": 6.31, "volume_Å3_per_atom": 12.62, "magnetic_order": "antiferromagnetic", "kind_of_order_is_decided_in_this_method": true, "net_moment_μB_per_formula_unit": 0.0, "formation_energy_with_spin_orbit_eV_per_atom": -2.696, "band_gap_with_spin_orbit_eV": 0.59, "dimensions_of_bonding": 3, "is_polar": false, "nearest_neighbours_Å": {"Mo–O": 1.89, "Ta–O": 1.95, "K–O": 2.78}, "neighbours": {"K1 and K2": "12 O at 2.78 to 2.86 Å [KO₁₂ cuboctahedron]", "Ta": "6 O at 1.95 to 2.09 Å [TaO₆ octahedron]", "Mo": "6 O (2 at 1.89 and 4 at 2.03 Å) [MoO₆ octahedron]", "O1 and O2": "2 Ta at 1.96 to 2.01 Å (180° apart) and 4 K at 2.81 to 2.83 Å", "O3 and O4": "1 Mo at 1.89 to 2.03 Å, 1 Ta at 1.95 to 2.09 Å (Mo–O–Ta 177°) and 4 K at 2.78 to 2.86 Å"}, "shortest_distances_of_other_pairs_Å": {"K–Ta": 3.43, "K–Mo": 3.44, "Ta–Ta": 3.93, "K–K": 3.95, "Ta–Mo": 3.98}, "lowest_mixture_of_other_formulas": [{"formula": "KTaO3", "space_group": "Pm-3m", "share_of_atoms": 0.667, "formation_energy_eV_per_atom": -3.017, "structure_is_from": "the Materials Project"}, {"formula": "K2MoO4", "space_group": "C2/m", "share_of_atoms": 0.233, "formation_energy_eV_per_atom": -2.199, "structure_is_from": "the Materials Project"}, {"formula": "MoO2", "space_group": "P4_2/mnm", "share_of_atoms": 0.1, "formation_energy_eV_per_atom": -2.052, "structure_is_from": "the Materials Project"}], "energy_above_that_mixture_meV_per_atom": 32}, "structure": {"cell": {"a": 9.732, "b": 5.643, "c": 6.897, "beta": 90.43}, "sites": [["K", "2a", 0, 0, 0], ["K", "4i", 0.3336, 0, 0.3345], ["Ta", "4i", 0.3359, 0, 0.8329], ["Mo", "2c", 0, 0, 0.5], ["O", "2b", 0, 0.5, 0], ["O", "4e", 0.25, 0.25, 0], ["O", "4i", 0.1567, 0, 0.6633], ["O", "8j", 0.0879, 0.2532, 0.3333]], "relaxed_in": "r²SCAN+U (U = 2.7 eV on Mo)", "before_relaxation": {"source": "a calculated one from the Alexandria database", "space_group": "P-3m1", "cell": {"a": 5.706, "c": 6.932}, "sites": [["K", "1a", 0, 0, 0], ["K", "2d", "1/3", "2/3", 0.3339], ["Ta", "2d", "1/3", "2/3", 0.8326], ["Mo", "1b", 0, 0, 0.5], ["O", "3e", 0.5, 0, 0], ["O", "6i", 0.1673, 0.8327, 0.6648]]}}, "notes_on_the_results": {"notes": ["The crystal's relaxation began in space group P-3m1 with 15 atoms in the primitive cell, and didn't keep that symmetry.", "Through its 6 O, Ta shares corners with 3 Ta (Ta–O–Ta 180°) and 3 Mo. Through its 6 O, Mo shares corners with 6 Ta. That count leaves out K.", "Occupations of the d shells' natural orbitals, out of 1 for each spin, with U = 2.7 eV on Mo: Mo, majority 0.96, 0.40, 0.36, 0.35 × 2 and minority 0.37, 0.35, 0.30 × 2, 0.24.", "The electrons with a U may settle in several states, and this is the lowest that a search found in this cell. The orbitals with a U have less symmetry than the starting structure, and the atoms were free to follow."]}, "run_times": {"relaxation_and_ground_state": ["The learned potential PET-MAD, first guess at the structure, which DFT may not use (15 atoms): 14 s on 4 vCPUs (AMD EPYC).", "r²SCAN+U single point, 15 runs (15 atoms): from 12 s (5×5×5 k-mesh, light settings) to 51 s (48 k-points, spin-polarised) on 4 vCPUs (Intel Xeon), summing to 7.5 min.", "r²SCAN+U single point, 19 runs (spin-polarised): from 11 s (30 atoms, 18 k-points, light settings) to 92 s (30 atoms, 432 k-points) on 16 vCPUs (Intel Xeon), summing to 8.9 min.", "r²SCAN+U search for the lowest filling of the orbitals, 3 runs (spin-polarised, light settings): from 16 s to 5.3 min (both of those: 15 atoms, 18 k-points) on 4 vCPUs (Intel Xeon), summing to 6.4 min.", "r²SCAN+U relaxation, 7 runs: from 16 s (15 atoms, 288 k-points, 5 steps) to 1.7 min (30 atoms, 60 k-points, spin-polarised, 8 steps) on 16 vCPUs (Intel Xeon), summing to 6.8 min.", "r²SCAN+U single point with band energies, 4 runs (30 atoms, spin-polarised): from 32 s (45 k-points, bands at 12 k-points) to 3.2 min (120 k-points, bands at 217 k-points) on 16 vCPUs (Intel Xeon), summing to 5.7 min.", "r²SCAN+U+SOC single point with band energies (30 atoms, 45 k-points, bands at 12 k-points): 78 s on 16 vCPUs (Intel Xeon).", "Together these used 7.0 vCPU-hours."]}}